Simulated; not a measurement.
{"formula": "Sr2PdSn6", "space_group": "P-3m1", "property": "Bader charges", "method": {"name": "r²SCAN, with Bader's analysis of the density", "program": "our DFT code", "known_error": "In our tests on over 100 crystals, our DFT code's and VASP's mean charges of an element differed by 0.01 e in the median, and by about 0.3 e at most, in perchlorates, where our DFT code's match a calculation with all the electrons."}, "notes": ["A Bader charge is not an oxidation state: in a salt it's usually smaller, and in an alloy it also counts how the atoms share the space.", "Our own script averages the atoms' charges, and gives any maximum of the density on a bond between two like atoms of a non-metal or metalloid to those atoms.", "Electrons between the atoms, as in an electride, count as an atom's unless the density has a maximum there.", "The values leave out spin–orbit coupling.", "The remaining notes are on the crystal's structure and ground state.", "r²SCAN puts grey tin, the reference for Sn, about 0.1 eV per atom too far below white tin, the metal (against the real difference in Mehl et al., arXiv:2010.07168). So a metal's formation energy can be about 0.1 eV too high for each Sn atom, as our fit to measured intermetallics also finds, with a wide scatter. That changes its energy above the hull only where elemental Sn is a competing phase."], "structure": {"cell": {"a": 6.777, "c": 6.105}, "sites": [["Sr", "2d", "1/3", "2/3", 0.1634], ["Pd", "1a", 0, 0, 0], ["Sn", "6i", 0.1717, 0.8283, 0.6873]], "relaxed_in": "r²SCAN", "starting_structure": "a calculated one from the Alexandria database"}, "values": {"mean_charges_e": {"Sr": 1.35, "Pd": -0.75, "Sn": -0.33}, "mean_basin_volumes_Å3": {"Sr": 20.3, "Pd": 22.7, "Sn": 29.9}}, "ground_state": {"method": "r²SCAN", "program": "our DFT code", "energy_above_hull_meV_per_atom": 46, "magnetic_order": "none"}, "run_times": {"this_property": ["Our DFT code, r²SCAN single point with Bader charges (9 atoms, 486 k-points): 41 s on 4 vCPUs (AMD EPYC)."]}}